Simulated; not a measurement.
{"formula": "RbTc2F11", "space_group": "Ibam", "property": "refractive index and optical absorption", "method": {"name": "r²SCAN by independent particles, moved to HSE06's gap, without excitons, local fields, phonons or spin–orbit coupling", "program": "dft", "known_error": "We have no test on magnets, and in our tests on 54 other crystals with direct gaps over 1.2 eV, it missed the refractive index measured below the gap by 3% on average."}, "notes": ["The onsets share the error of HSE06's gap. In our one test on a magnet of a 4d or 5d metal HSE06's gap was about 2 eV wider than the measured one, and in 44 magnetic insulators of 3d metals it missed by 0.7 eV on average.", "The remaining notes are on the crystal's structure and ground state.", "r²SCAN can choose the wrong magnetic order, or give one to a crystal that really has none."], "caution": "Some of these results are doubtful; see the notes after them.", "structure": {"cell": {"a": 9.195, "b": 9.851, "c": 11.071}, "sites": [["Rb", "4a", 0, 0, 0.25], ["Tc", "8j", 0.1244, 0.3315, 0], ["F", "4d", 0.5, 0, 0], ["F", "8j", 0.2673, 0.6723, 0], ["F", "16k", 0.0064, 0.2586, 0.1188], ["F", "16k", 0.241, 0.4089, 0.118]], "relaxed_in": "r²SCAN", "starting_structure": "a calculated one from the Alexandria database"}, "values": {"refractive_index_at_long_wavelengths": 1.58, "electronic_permittivity": 2.5, "refractive_index_at_589_nm": 1.65, "refractive_index_at_589_nm_by_polarisation": {"along a": 1.72, "along b": 1.61, "along c": 1.62}, "birefringence_at_long_wavelengths": 0.033, "birefringence_at_589_nm": 0.107, "abbe_number": null, "onset_of_direct_absorption_at_1_per_μm_eV": 2.34, "onset_above_band_gap_eV": 0.01, "onset_of_direct_absorption_at_10_per_μm_eV": 2.38, "direct_absorption_at_589_nm_per_μm": 0, "efficiency_of_an_ideal_solar_cell_0.5_μm_thick_by_direct_absorption_percent": 3.7}, "ground_state": {"method": "r²SCAN", "program": "dft", "energy_above_hull_meV_per_atom": 0, "magnetic_order": "antiferromagnetic"}, "notes_on_the_results": {"notes": ["Every transition is moved up by 1.65 eV, which makes the least direct gap 2.33 eV, as in HSE06. That is also its band gap.", "The transition across r²SCAN's least direct gap, at Γ, is forbidden or nearly so: its Kane energy 2|p|²/m is under 0.01 eV. No transition at that point up to 3.0 eV higher has a mean Kane energy of 1 eV. But absorption is strong just above that gap, so the transition across the least direct gap doesn't describe the edge.", "The polarisations' onsets lie close together: their spread, from where one reaches 1 per μm to where all do, is 0.03 eV.", "Up to 9 eV, the mean ε₂, smoothed by 0.1 eV, has 5 peaks, of which the lowest in energy and the most prominent are 1.1 at 4.0 eV, 3.4 at 5.8 eV, 3.4 at 6.6 eV and 3.3 at 7.3 eV.", "The mean index doesn't rise from 656 nm to 486, where it is 1.62 and 1.52, so it has no Abbe number.", "Sunlight (AM1.5G) offers 8.5 mA/cm² above the band gap of 2.33 eV, of which a film 500 nm thick on a mirror, with no reflection at its front, absorbs 2.0. With only the radiative loss of a perfect absorber with that gap, a film's efficiency would be 3.7%. That is as uncertain as the absorption near the edge.", "The shift exceeds the gap that it corrects, so the strength of the absorption near the edge is uncertain. Where that absorption is strong, the index is uncertain too, even at long wavelengths. In a magnet one shift for all transitions is crude, and those within an ion's own shell, which colour many such crystals, are missing.", "The remaining notes are on the crystal's structure and ground state.", "The crystal's relaxation moved far from the starting structure.", "Without a U, the gap in r²SCAN of a compound with moments on an open d shell can be several times too narrow."]}, "run_times": {"this_property": ["HSE06 single point with band energies (28 atoms, 16 k-points, bands at 3 k-points, spin-polarised): 3.2 min on 16 vCPUs (Intel Xeon).", "r²SCAN single point with independent-particle optics (28 atoms, 96 k-points, 48-point k-mesh for the optics, 236 bands, k·p interpolation between the k-points, spin-polarised): 1.8 min on 16 vCPUs (Intel Xeon).", "r²SCAN single point with independent-particle optics (28 atoms, 96 k-points, 1 k-point for the optics, 58 empty bands, spin-polarised): 2.0 min on 16 vCPUs (Intel Xeon).", "Together these used 1.9 vCPU-hours."]}}